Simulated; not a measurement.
{"formula": "Ba5(BO3)3Cl", "space_group": "C222_1", "property": "elastic stiffness", "method": {"name": "r²SCAN, from the stresses under strains of about 1% with the atoms relaxed, at 0 K", "program": "dft", "known_error": "In our tests of r²SCAN on semiconductors and insulators without moments, the bulk modulus was typically 6% from the measured one (167 crystals), and the shear modulus 4%, mostly too high (57)."}, "notes": ["The constants are the independent ones, in Voigt's notation, with x along a and y in the plane of a and b.", "The first three moduli are a polycrystal's, as Hill's means of Reuss's and Voigt's bounds, and they give the sound speeds and the Debye temperature. The hydrostatic bulk modulus is a single crystal's, in the limit of zero pressure. The minimum conductivity is Cahill's estimate of what vibrations alone would carry in the same solid fully disordered, at high temperature, and isn't the crystal's.", "An elastically stable crystal can still have unstable vibrations.", "The remaining notes are on the crystal's structure and ground state.", "The gap in r²SCAN is typically 20 to 30% too narrow, by our tests."], "values": {"bulk_modulus_GPa": 67.6, "shear_modulus_GPa": 23.7, "young_modulus_GPa": 63.7, "poisson_ratio": 0.34, "elastically_stable": true, "elastic_constants_GPa": {"C11": 130, "C12": 44.5, "C13": 52.1, "C22": 94.3, "C23": 50.7, "C33": 95.3, "C44": 21.8, "C55": 24.6, "C66": 18.1}, "density_g_per_cm3": 4.82, "hydrostatic_bulk_modulus_GPa": 67.0, "bulk_modulus_bounds_GPa": [67.0, 68.2], "shear_modulus_bounds_GPa": [23.1, 24.4], "universal_anisotropy_index": 0.29, "bulk_over_shear_modulus": 2.85, "young_moduli_along_x_y_z_GPa": [96.8, 64.5, 60.7], "linear_compressibilities_along_x_y_z_per_TPa": [3.48, 6.08, 5.36], "longitudinal_sound_speed_km_per_s": 4.54, "transverse_sound_speed_km_per_s": 2.22, "mean_sound_speed_km_per_s": 2.49, "debye_temperature_K": 287, "minimum_lattice_thermal_conductivity_W_per_m_K": 0.75}, "structure": {"cell": {"a": 10.491, "b": 14.918, "c": 7.914}, "sites": [["Ba", "4a", 0.2392, 0, 0], ["Ba", "4b", 0, 0.3631, 0.25], ["Ba", "4b", 0, 0.6411, 0.25], ["Ba", "8c", 0.1349, 0.1297, 0.5575], ["B", "4a", 0.6267, 0, 0], ["B", "8c", 0.1945, 0.2095, 0.9692], ["O", "4a", 0.4938, 0, 0], ["O", "8c", 0.1208, 0.1492, 0.8804], ["O", "8c", 0.1433, 0.2917, 0.0142], ["O", "8c", 0.1796, 0.3117, 0.5098], ["O", "8c", 0.1901, 0.4992, 0.8471], ["Cl", "4b", 0, 0.0471, 0.25]], "relaxed_in": "r²SCAN", "starting_structure": "a calculated one from the Materials Project"}, "ground_state": {"method": "r²SCAN", "program": "dft", "energy_above_hull_meV_per_atom": 0, "magnetic_order": "none"}, "run_times": {"this_property": ["r²SCAN relaxation in a fixed cell for the elastic constants, 7 runs (36 atoms, 36 k-points): from 24 s (3 steps) to 61 s (5 steps) on 16 vCPUs (AMD EPYC), summing to 5.6 min."]}}